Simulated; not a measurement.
{"formula": "Rb4K2SbAs", "space_group": "P-6m2", "property": "Bader charges", "method": {"name": "r²SCAN+rVV10, with Bader's analysis of the density", "program": "our DFT code", "known_error": "In our tests on over 100 crystals, our DFT code's and VASP's mean charges of an element differed by 0.01 e in the median, and by about 0.3 e at most, in perchlorates, where our DFT code's match a calculation with all the electrons."}, "notes": ["A Bader charge is not an oxidation state: in a salt it's usually smaller, and in an alloy it also counts how the atoms share the space.", "Our own script averages the atoms' charges, and gives any maximum of the density on a bond between two like atoms of a non-metal or metalloid to those atoms.", "The values leave out spin–orbit coupling."], "caution": "The crystal's structure or ground state is in some doubt; see the notes after the results.", "values": {"mean_charges_e": {"Rb": 0.67, "K": 0.69, "Sb": -2.03, "As": -2.04}, "mean_basin_volumes_Å3": {"Rb": 34.8, "K": 27.8, "Sb": 75.9, "As": 67.7}}, "structure": {"cell": {"a": 5.988, "c": 10.992}, "sites": [["Rb", "2g", 0, 0, 0.3387], ["Rb", "2h", "1/3", "2/3", 0.1724], ["K", "1e", "2/3", "1/3", 0], ["K", "1f", "2/3", "1/3", 0.5], ["Sb", "1a", 0, 0, 0], ["As", "1d", "1/3", "2/3", 0.5]], "relaxed_in": "r²SCAN+rVV10", "starting_structure": "a calculated one from the Open Quantum Materials Database"}, "ground_state": {"method": "r²SCAN+rVV10", "program": "our DFT code", "energy_above_hull_meV_per_atom": 6, "magnetic_order": "none"}, "notes_on_the_results": {"notes": ["The remaining notes are on the crystal's structure and ground state.", "In r²SCAN+rVV10, a gap as narrow as this crystal's is often half the real one, or less."]}, "run_times": {"this_property": ["Our DFT code, r²SCAN+rVV10 single point with Bader charges (8 atoms, 196 k-points): 35 s on 4 vCPUs (Intel Xeon)."]}}